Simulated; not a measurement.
{"reaction": "PH2(hmds) → PH2 + hmds", "what": "Loss of hmds from (bis(trimethylsilyl)amino)phosphine as a radical, in the gas", "ligands": {"hmds": "bis(trimethylsilyl)amido"}, "about": "Each species is calculated as one uncharged molecule in vacuum, in its lowest form found, whatever its form in a real solid, liquid or vapour. Molecules are chosen to fill series, and some have never been made.", "series": ["Loss of hmds from MH2(hmds) as a radical, in the gas", "Loss of X from PH2X as a radical, in the gas", "Loss of hmds from P(hmds)Z2 as a radical, in the gas"], "method": {"program": "The DFT code, in Gaussian basis sets, with all electrons and scalar relativity (X2C).", "structures": "Shapes, conformers and spins were searched with the learned potential OrbMol-v2. The lowest few of each spin were then relaxed in PBE0-D3(BJ), which also gave the harmonic vibrations. That used x2c-TZVPPall on C and H, and the energies' basis on other atoms.", "energies": "Single points on those structures, each with a search for lower electronic states, in x2c-TZVPPall (quadruple zeta from K on) with added diffuse functions, and with no counterpoise correction. Open shells are unrestricted, and so is a singlet where that lowers it. Each species has the spin that is lowest in ωB97M-V, which is the main method. ωB97M(2) is a double hybrid.", "CCSD(T)": "On restricted Hartree–Fock orbitals, in x2c-TZVPPall, plus MP2's change on going to x2c-QZVPPall with added diffuse functions. Hf to Hg instead have cc-pwCVTZ-PP and cc-pwCVQZ-PP, with core potentials. The valence is correlated, with any shells just under it, and the rest is frozen. It isn't extrapolated to a complete basis.", "thermal_terms": "An ideal gas at 1 bar, of rigid rotors with PBE0-D3(BJ)'s unscaled harmonic vibrations. The entropy of modes under about 100 cm⁻¹ is damped by Grimme's formula. Only one conformer counts, so entropies and free energies of floppy molecules are rough. All the methods share these terms, and the spin–orbit shift.", "charges_and_bond_orders": "Intrinsic charges and spin populations come from the DFT code's own form of intrinsic atomic orbitals, and bond orders are Wiberg–Mayer indices in similar orbitals.", "spin_orbit_coupling": "Only degenerate radicals' first-order lowering is counted, from their PBE0 orbitals, or for a free atom from the DFT code's built-in PBE atom."}, "check_against_measurements": "This reaction counts as unchecked, as the check had too few cases like it. On 36 measured main-group bond enthalpies (nearly all to H, halogens or alkyls, and none of them to Ga or In), ωB97M-V is off by a mean of 10 kJ/mol (3.1%), and passes the marks that were set beforehand.", "check_of_the_search": "Of 139 random reactions that were searched again, with 2.5 times the effort and other random starts, 0 of 263 species and 2 of 32 saddles came out over 4 kJ/mol lower. The largest fall in a barrier was 41 kJ/mol (13%). The reaction enthalpies moved by a mean of 0.1 kJ/mol (0.04%). That leaves out 1 whose repeat hadn't ended.", "products_less_reactants": {"enthalpy_at_298_K_kJ_per_mol": {"ωB97M-V": 340.0, "PBE0-D3(BJ)": 324.9, "r²SCAN-D4": 302.7, "ωB97M(2)": 342.4, "CCSD(T)": 334.1}, "agreement": "The 5 values agree on its sign. They span 40 kJ/mol, or 12% of ωB97M-V's.", "its_parts_kJ_per_mol": {"ωB97M-V electronic energy": 355.7, "spin–orbit shift": 0.0, "PBE0-D3(BJ) zero-point energy": -22.3, "heating to 298 K": 6.6}, "PBE0-D3(BJ)_entropy_at_298_K_J_per_mol_K": 193, "ωB97M-V_Gibbs_energy_at_1_bar_kJ_per_mol": {"298 K": 283, "500 K": 244, "700 K": 207}, "D3(BJ)_dispersion's_part_of_PBE0's_value_kJ_per_mol": 21.6}, "the_broken_bond_in_PBE0-D3(BJ)": {"ligand": "hmds", "distances_Å": {"P–N": 1.715}, "bond_order": 0.95, "relaxed_force_constant_N_per_m": 372, "ligand's_intrinsic_charge_e": -0.28, "ligand's_Bader_charge_e": -0.67, "electronic_energy_to_part_the_unrelaxed_fragments_kJ_per_mol": 349, "their_relaxation_afterwards_kJ_per_mol": {"the rest": 0, "the ligand": -9}}, "ceilings_on_the_rate": {"method": "A rough ceiling, as no path was searched: the equilibrium constant, times the rate at which the two products would rejoin if every collision of hard spheres 5 Å across did so, and at most kT/h. A barrier to rejoining, a change of spin or the need to line up makes the real rate lower, perhaps by powers of ten. It's the forward rate alone, in the high-pressure limit, so a small molecule at a reactor's pressure can be far slower, and a surface far faster. The rates aren't checked against measurements, and an error of 10 kJ/mol changes one 8-fold at 300 °C. The methods share their entropies, whose error can be tenfold too, and isn't in the spread.", "200 °C": {"log10_of_the_rate_per_s": {"ωB97M-V": -17.7, "PBE0-D3(BJ)": -16.0, "r²SCAN-D4": -13.5, "ωB97M(2)": -17.9, "CCSD(T)": -17.0}, "spread_across_methods_in_powers_of_ten": 4.4, "in_ωB97M-V": {"set_by": "the products' parting", "ΔH_kJ_per_mol": 340, "log10_of_the_prefactor_of_exp(−ΔH/RT)_per_s": 19.9}}, "300 °C": {"log10_of_the_rate_per_s": {"ωB97M-V": -11.2, "PBE0-D3(BJ)": -9.8, "r²SCAN-D4": -7.8, "ωB97M(2)": -11.4, "CCSD(T)": -10.6}, "spread_across_methods_in_powers_of_ten": 3.6, "in_ωB97M-V": {"set_by": "the products' parting", "ΔH_kJ_per_mol": 340, "log10_of_the_prefactor_of_exp(−ΔH/RT)_per_s": 19.8}}, "400 °C": {"log10_of_the_rate_per_s": {"ωB97M-V": -6.6, "PBE0-D3(BJ)": -5.5, "r²SCAN-D4": -3.7, "ωB97M(2)": -6.8, "CCSD(T)": -6.2}, "spread_across_methods_in_powers_of_ten": 3.1, "in_ωB97M-V": {"set_by": "the products' parting", "ΔH_kJ_per_mol": 339, "log10_of_the_prefactor_of_exp(−ΔH/RT)_per_s": 19.7}}}, "species": [{"species": "PH2(hmds)", "name": "(bis(trimethylsilyl)amino)phosphine", "formula": "C6H20NPSi2", "spin": "singlet", "starts_relaxed": {"by the learned potential": 32, "by DFT, until clearly higher": 2}, "in_PBE0-D3(BJ)": {"bonds_to_the_centre": [{"ligand": "H", "count": 2, "distances_Å": {"P–H": 1.425}, "bond_order": 0.94, "relaxed_force_constant_N_per_m": 312, "ligand's_intrinsic_charge_e": -0.04}, {"ligand": "hmds", "count": 1, "distances_Å": {"P–N": 1.715}, "bond_order": 0.95, "relaxed_force_constant_N_per_m": 372, "ligand's_intrinsic_charge_e": -0.28}], "angles_degrees": {"H–P–H": [92], "H–P–N": [101]}, "centre's_charge_e": {"intrinsic": 0.36, "Bader": 1.74}, "dipole_moment_D": 1.15, "highest_filled_level_eV": -6.88, "orbital_gap_eV": 6.54, "zero_point_energy_kJ_per_mol": 650.0, "entropy_at_298_K_J_per_mol_K": 549, "strongest_harmonic_infrared_bands_[cm⁻¹,km/mol]": [[860, 186], [862, 200], [938, 393], [1036, 244], [1274, 161]], "atoms_Å": "P 0.000 0.000 0.000; H -0.618 1.267 0.202; H 0.092 -0.225 1.407; C -2.264 -2.217 2.128; Si -2.694 -1.041 0.738; C -4.263 -1.623 -0.103; C -3.046 0.655 1.440; N -1.355 -0.973 -0.400; Si -1.208 -2.041 -1.788; C -2.453 -1.583 -3.108; C -1.468 -3.819 -1.254; C 0.499 -1.909 -2.535; H -1.332 -1.925 2.618; H -2.140 -3.236 1.754; H -3.050 -2.228 2.887; H -5.050 -1.698 0.653; H -4.596 -0.907 -0.857; H -4.173 -2.601 -0.577; H -3.193 1.392 0.647; H -2.252 1.016 2.095; H -3.968 0.608 2.027; H -2.296 -2.197 -3.999; H -3.483 -1.727 -2.783; H -2.333 -0.537 -3.398; H -2.446 -3.992 -0.803; H -0.708 -4.112 -0.526; H -1.380 -4.486 -2.116; H 0.554 -2.597 -3.384; H 1.284 -2.179 -1.828; H 0.716 -0.904 -2.901"}}, {"species": "PH2", "name": "phosphorus dihydride", "formula": "H2P", "spin": "doublet", "⟨S²⟩_in_ωB97M-V": 0.753, "starts_relaxed": {"by the learned potential": 8, "by DFT, until clearly higher": 3}, "in_PBE0-D3(BJ)": {"bonds_to_the_centre": [{"ligand": "H", "count": 2, "distances_Å": {"P–H": 1.423}, "bond_order": 1.0, "relaxed_force_constant_N_per_m": 329, "ligand's_intrinsic_charge_e": 0.01}], "angles_degrees": {"H–P–H": [91]}, "centre's_charge_e": {"intrinsic": -0.02, "Bader": 1.03}, "centre's_intrinsic_spin_population": 1.05, "dipole_moment_D": 0.58, "highest_filled_level_eV": -7.24, "orbital_gap_eV": 4.13, "zero_point_energy_kJ_per_mol": 35.3, "entropy_at_298_K_J_per_mol_K": 213, "strongest_harmonic_infrared_bands_[cm⁻¹,km/mol]": [[1116, 17], [2388, 48], [2398, 57]], "atoms_Å": "P 0.000 0.000 0.000; H -0.328 -0.285 1.355; H 1.155 -0.830 0.067"}}, {"species": "hmds", "name": "bis(trimethylsilyl)aminyl radical", "formula": "C6H18NSi2", "smiles": "C[Si](C)(C)[N][Si](C)(C)C", "spin": "doublet", "⟨S²⟩_in_ωB97M-V": 0.754}], "run_times": ["search over shapes, conformers and spins, with the learned potential OrbMol-v2, 3 runs (3 to 30 atoms): 6 to 118 s each on 4 vCPUs (AMD EPYC, Intel Xeon).", "PBE0-D3(BJ) relaxations and vibrations, in the DFT code (30 atoms): 236 s on 16 vCPUs (AMD EPYC).", "single points in four functionals, with PBE0's charges and bond orders, in the DFT code (30 atoms): 146 s on 16 vCPUs (AMD EPYC).", "PBE0-D3(BJ) relaxations and vibrations, in the DFT code (3 atoms): 12 s on 4 vCPUs (AMD EPYC).", "single points in four functionals, with PBE0's charges and bond orders, in the DFT code (3 atoms): 11 s on 4 vCPUs (AMD EPYC).", "PBE0-D3(BJ) relaxations and vibrations, in the DFT code (27 atoms): 251 s on 8 vCPUs (AMD EPYC).", "single points in four functionals, with PBE0's charges and bond orders, in the DFT code (27 atoms): 218 s on 8 vCPUs (AMD EPYC).", "CCSD(T) in a triple-zeta basis, and MP2 in a quadruple-zeta one, in the DFT code, 2 runs (27 to 30 atoms): 44 to 80 s each on one H200.", "CCSD(T) in a triple-zeta basis, and MP2 in a quadruple-zeta one, in the DFT code (3 atoms): 4 s on 4 vCPUs (AMD EPYC).", "PBE0-D3(BJ) single points of the two unrelaxed fragments, in the DFT code (27 atoms): 21 s on 8 vCPUs (AMD EPYC)."]}